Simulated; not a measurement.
{"formula": "BiAsO4", "space_group": "Cmcm", "property": "spin–orbit splittings at the band edges", "method": {"name": "r²SCAN with spin–orbit coupling", "program": "dft", "known_error": "In our tests on 11 semiconductors with no atom heavier than tellurium, r²SCAN's split-off energies were typically 5% under the measured ones (in Carrier and Wei, arXiv:cond-mat/0403409), while its gaps are usually too narrow, and its spin splittings have had only one test against measurement (Sakano et al., arXiv:1205.3005)."}, "notes": ["The bands, and so the gap, were made self-consistent with spin–orbit coupling, with no atom moved.", "The crystal has an inversion, which with time reversal keeps every level twofold, so no band's spins are split.", "Coordinates of k are in the reciprocal axes of the conventional cell.", "The remaining notes are on the crystal's structure and ground state.", "With spin–orbit coupling a gap in r²SCAN is usually too narrow, so it needn't be nearer the real one than the gap without."], "values": {"r²SCAN_gap_without_the_coupling_eV": 4.02, "r²SCAN_gap_with_the_coupling_eV": 3.5, "valence_top_at": "near k = (0.71, 0, 0.35)", "conduction_bottom_at": "near k = (0.6, 0.35, 0.5)", "valence_spin_splitting_meV": 0, "valence_spin_splitting_coefficient_α_eV_Å": 0, "conduction_spin_splitting_meV": 0, "conduction_spin_splitting_coefficient_α_eV_Å": 0}, "structure": {"cell": {"a": 7.18, "b": 6.684, "c": 7.36}, "sites": [["Bi", "4c", 0, 0.115, 0.25], ["As", "4c", 0, 0.6516, 0.25], ["O", "8f", 0, 0.1791, 0.5762], ["O", "8g", 0.1874, 0.502, 0.25]], "relaxed_in": "r²SCAN", "starting_structure": "a calculated one from the Alexandria database"}, "ground_state": {"method": "r²SCAN", "program": "dft", "energy_above_hull_meV_per_atom": 12, "magnetic_order": "none"}, "notes_on_the_results": {"notes": ["Without the coupling, neither edge is a threefold level that lies clear of the other bands, so no split-off energy is given.", "The remaining notes are on the crystal's structure and ground state.", "The crystal lies 12 meV per atom above another structure of this formula, a measured one (COD 9011234) in space group P2_1/c.", "Without spin–orbit coupling, a wide gap in r²SCAN of an oxide of Bi is typically within about 10% of the measured edge of absorption."]}, "run_times": {"this_property": ["r²SCAN+SOC single point with band energies (12 atoms, 75 k-points, with a search for the band edges over many further k-points): 15 s on 16 vCPUs (Intel Xeon)."]}}